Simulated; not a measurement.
{"material": "amorphous SiO₂/largely crystalline HfO₂ with an oxide layer of 75% Ti and 25% Mo", "family": "dipole layers between amorphous silica and largely crystalline hafnia", "design": {"dopant": "Ti", "codopant": "Mo", "share": 25}, "added_cations_1e14_per_cm2": {"Mo": 1.81, "Ti": 5.44}, "method": "Learned potentials made this structure. NEP89 quenched the two films, and PET-MAD relaxed them, and then, with every mass set to 25 u, melted the middle of the stack at 5000 K, held it at 3200 K for 4.5 ps, cooled it to 1400 K in 9 ps and then to 100 K, and relaxed it. r²SCAN at 500 eV (PAW, Γ point, dipole correction) then relaxed it for up to 12 steps, towards 0.12 eV/Å. Atoms tagged 0 stayed where the potentials put them, and those tagged 2 moved as one body. The undoped stacks' and crystalline oxides' values were calculated beforehand in the DFT code, with the same PAW files. A threshold shift is the vacuum step of a blank, which is the same stack with a layer of HfO₂, less this stack's.", "check_against_measurements": "This method missed its check: for six elements, differences between mean shifts were 0.32 V off, where 0.25 was allowed and predicting no change gives 0.44. That supports a large change's direction, and not its size. The other quantities are unchecked. No measured shift was compared for Mo. Measured with Ti alone, in other stacks: about +0.25 V for 1 nm of its oxide (Maeng et al., Applied Physics Letters 96, 082905, 2010).", "limits": "There is no silicon channel, gate metal or fixed charge, and the layer was put at the interface by hand. The potentials have no explicit long-range electrostatics. PET-MAD's energies favour large dipoles more than r²SCAN's do, so it probably exaggerates differences between layers. The slab's free faces can set its gap. The melt's height is fixed by an assumed volume for each oxide, which the added thickness mostly repeats.", "note": "This is one small glass. Its step scatters from glass to glass by 0.6 to 1.2 V, depending on the layer, so only the mean of many is a prediction. A state's shares are as the DFT code divides it among the atoms, and another division would give other shares.", "zero_of_the_shifts": "The blank only adds HfO₂ to HfO₂, which should shift nothing, yet its vacuum step lies 0.26 ± 0.05 V from that of the stack with no layer, for an unknown cause. So the zero of these shifts is unsure by about that much, and those from the blank were mostly more negative than the measured ones. This layer's mean shift is negative from the blank and positive from the stack with no layer, so the calculation doesn't show which way it moves a threshold.", "threshold_shift_of_all_cells_V": {"mean": -0.128, "standard_error": 0.061, "cells": 125, "mean_from_the_stack_with_no_layer": 0.131}, "r2SCAN": {"vacuum_step_hafnia_less_silica_eV": -1.04, "slab_gap_eV": 2.789, "highest_filled_state_shares": {"O": 0.95, "Si": 0.0, "Hf": 0.05, "Ti": 0.0, "Mo": 0.0}, "lowest_empty_state_shares": {"O": 0.37, "Si": 0.0, "Hf": 0.02, "Ti": 0.12, "Mo": 0.49}, "threshold_shift_V": 0.306, "largest_force_left_eV_per_angstrom": 0.615, "dopants": {"Mo": {"effective_coordination_number": 4.16, "oxygen_bond_angstrom": 1.786, "share_of_its_oxygens_on_Si": 0.22, "share_of_its_oxygens_on_Hf": 0.22}, "Ti": {"effective_coordination_number": 3.87, "oxygen_bond_angstrom": 1.817, "share_of_its_oxygens_on_Si": 0.3, "share_of_its_oxygens_on_Hf": 0.3}}, "Si_O_Si_bridges": 44, "oxygens_on_one_Si": 8, "O_O_bonds": 0}, "structure_from_the_learned_potentials": {"cell_angstrom": [10.5, 10.5, 30.0], "elements": "O O Si O O O O O O O Si O O O Si Si O O Si Si O O Si Si O O Si O Si Si O Si Si Si Si Si O Si Si O Si O Si O O O O O Si O O O O O O Si O O O O O O O Si O O Si O O O O O O Hf Hf Hf O O O Hf O O O O O Hf O O O Hf Hf Hf O O O Hf O O O O O Hf O O O O O O O Hf O O O O Hf O Hf O O Hf Hf O O O Hf O O O O O Hf O Hf Hf Hf Hf O Hf O O O Hf O Hf O O O O O O O O Ti Ti O O O Mo O Ti O Ti O O Ti O O Ti Mo O", "tags": "10100010110100101111011010000011100011111111101011110000100000100001011122112221211122111112122221211212212122121111121221112222222111121112222111111111111111111111111111", "positions_angstrom": [[8.434, 8.732, 10.31], [10.096, 2.97, 6.377], [1.258, 9.633, 11.612], [10.276, 7.886, 8.5], [8.275, 9.634, 7.857], [0.673, 5.413, 7.619], [8.014, 4.103, 10.766], [6.567, 9.819, 5.712], [1.135, 6.235, 10.038], [1.253, 0.371, 12.651], [7.968, 6.648, 6.726], [6.399, 5.743, 13.352], [10.433, 0.871, 7.922], [6.603, 4.826, 8.718], [6.506, 6.968, 12.294], [10.237, 1.318, 6.367], [5.51, 2.376, 13.289], [8.741, 2.154, 12.962], [8.166, 1.23, 11.753], [2.125, 5.506, 11.09], [8.426, 7.992, 5.87], [3.878, 1.867, 11.319], [5.384, 2.366, 11.689], [3.906, 7.888, 8.276], [3.477, 6.375, 11.257], [9.047, 0.356, 5.743], [1.273, 0.52, 8.753], [5.052, 3.951, 6.897], [8.095, 9.594, 6.244], [8.754, 8.41, 8.809], [5.507, 3.851, 11.038], [3.895, 7.936, 11.295], [3.143, 2.608, 10.058], [2.573, 0.771, 6.213], [4.541, 2.48, 7.347], [5.128, 10.182, 6.377], [2.652, 8.826, 11.837], [9.912, 3.309, 13.042], [8.86, 8.806, 11.852], [7.95, 7.698, 12.629], [6.633, 4.776, 10.321], [5.242, 8.01, 12.227], [1.252, 6.295, 13.98], [2.612, 4.066, 10.531], [1.361, 5.581, 12.54], [2.347, 10.496, 7.648], [2.575, 3.924, 17.113], [4.578, 6.407, 8.127], [9.306, 3.262, 10.297], [10.351, 3.632, 11.486], [6.549, 6.3, 10.825], [9.021, 1.657, 10.426], [7.896, 7.128, 8.295], [5.435, 1.147, 7.059], [3.135, 2.264, 6.551], [9.962, 4.317, 7.339], [8.392, 10.257, 12.325], [4.354, 2.448, 8.954], [2.32, 7.533, 8.037], [6.473, 6.124, 6.369], [8.878, 5.3, 6.616], [1.109, 0.936, 5.532], [4.172, 8.441, 9.775], [0.96, 6.769, 8.513], [9.624, 3.639, 8.786], [4.681, 8.892, 7.262], [5.628, 5.337, 7.52], [1.84, 1.878, 9.455], [3.78, 10.468, 5.453], [10.47, 8.662, 11.964], [9.067, 4.465, 13.84], [1.087, 10.015, 10.02], [5.734, 5.75, 22.536], [6.989, 2.248, 24.118], [8.504, 4.122, 19.042], [6.11, 2.25, 20.434], [8.457, 5.752, 22.723], [5.735, 2.249, 22.535], [5.697, 0.499, 24.492], [3.415, 7.637, 18.998], [5.695, 7.505, 24.492], [2.267, 9.338, 19.04], [7.066, 4.098, 20.591], [7.556, 2.256, 19.004], [0.442, 4.001, 24.484], [9.573, 7.5, 23.01], [9.447, 7.687, 17.12], [9.849, 7.493, 20.894], [9.879, 5.758, 18.921], [3.329, 0.536, 19.282], [8.597, 0.421, 19.137], [6.991, 9.247, 24.118], [7.432, 9.222, 18.775], [3.209, 2.251, 22.732], [5.737, 9.245, 22.534], [9.572, 4.0, 23.01], [0.443, 0.5, 24.485], [2.228, 2.173, 18.992], [8.459, 9.249, 22.724], [4.574, 3.971, 20.871], [9.928, 9.268, 19.052], [4.321, 7.503, 23.022], [0.769, 2.829, 13.797], [8.138, 7.498, 24.541], [2.884, 4.0, 24.544], [7.138, 0.438, 20.65], [5.696, 4.003, 24.493], [1.855, 7.238, 20.22], [8.136, 4.0, 24.536], [1.734, 9.249, 24.117], [9.81, 3.943, 20.837], [0.442, 7.5, 24.485], [7.146, 7.493, 20.643], [4.836, 9.266, 18.693], [5.936, 5.793, 20.35], [1.857, 0.516, 20.792], [0.768, 2.24, 20.437], [0.485, 5.744, 22.528], [7.339, 5.833, 18.779], [1.735, 5.748, 24.116], [6.99, 5.75, 24.117], [4.6, 7.58, 20.793], [4.623, 0.44, 20.863], [4.763, 2.244, 18.918], [9.572, 0.501, 23.012], [3.207, 9.253, 22.732], [2.883, 0.501, 24.547], [3.207, 5.752, 22.73], [0.482, 2.248, 22.53], [8.138, 0.499, 24.539], [4.323, 0.501, 23.023], [9.853, 0.593, 20.843], [8.64, 7.528, 19.169], [0.799, 9.245, 20.436], [6.06, 9.228, 20.397], [4.323, 4.003, 23.02], [4.598, 8.943, 15.594], [3.483, 3.821, 19.132], [4.348, 5.72, 18.915], [0.484, 9.246, 22.53], [8.455, 2.249, 22.723], [1.736, 2.25, 24.116], [2.881, 7.5, 24.545], [0.571, 5.712, 20.479], [6.619, 1.406, 11.285], [10.08, 2.264, 18.8], [8.37, 9.163, 15.071], [7.69, 6.422, 15.553], [2.738, 7.492, 17.105], [3.64, 4.069, 14.74], [1.871, 4.194, 20.31], [3.526, 0.363, 17.191], [5.049, 10.185, 16.826], [1.515, 0.924, 14.419], [8.828, 0.734, 17.086], [3.065, 1.79, 14.784], [10.4, 7.17, 14.295], [9.013, 7.659, 15.449], [5.725, 1.104, 15.874], [2.852, 8.43, 15.603], [6.294, 3.784, 15.436], [7.422, 4.883, 14.591], [1.146, 5.102, 15.119], [0.897, 2.032, 16.051], [9.751, 2.209, 16.981], [2.534, 7.202, 14.279], [1.647, 9.808, 15.206], [5.057, 2.512, 14.972], [2.11, 3.577, 15.454], [8.836, 3.747, 16.995]]}, "structure_after_r2SCAN": {"cell_angstrom": [10.5, 10.5, 30.0], "elements": "O O Si O O O O O O O Si O O O Si Si O O Si Si O O Si Si O O Si O Si Si O Si Si Si Si Si O Si Si O Si O Si O O O O O Si O O O O O O Si O O O O O O O Si O O Si O O O O O O Hf Hf Hf O O O Hf O O O O O Hf O O O Hf Hf Hf O O O Hf O O O O O Hf O O O O O O O Hf O O O O Hf O Hf O O Hf Hf O O O Hf O O O O O Hf O Hf Hf Hf Hf O Hf O O O Hf O Hf O O O O O O O O Ti Ti O O O Mo O Ti O Ti O O Ti O O Ti Mo O", "tags": "10100010110100101111011010000011100011111111101011110000100000100001011122112221211122111112122221211212212122121111121221112222222111121112222111111111111111111111111111", "positions_angstrom": [[8.498, 8.777, 10.309], [10.096, 2.97, 6.377], [1.289, 9.657, 11.609], [10.276, 7.886, 8.5], [8.275, 9.634, 7.857], [0.673, 5.413, 7.619], [8.122, 4.353, 10.752], [6.567, 9.819, 5.712], [1.126, 6.285, 10.057], [1.478, 0.438, 12.57], [7.968, 6.648, 6.726], [6.416, 5.865, 13.347], [10.433, 0.871, 7.922], [6.603, 4.826, 8.718], [6.504, 7.072, 12.263], [10.237, 1.318, 6.367], [5.354, 2.606, 13.38], [8.259, 2.374, 12.833], [7.888, 1.29, 11.69], [2.166, 5.568, 11.068], [8.426, 7.992, 5.87], [3.756, 2.03, 11.371], [5.257, 2.474, 11.792], [3.906, 7.888, 8.276], [3.552, 6.39, 11.174], [9.047, 0.356, 5.743], [1.273, 0.52, 8.753], [5.052, 3.951, 6.897], [8.095, 9.594, 6.244], [8.754, 8.41, 8.809], [5.584, 3.894, 11.059], [3.909, 7.964, 11.263], [3.111, 2.66, 10.023], [2.573, 0.771, 6.213], [4.541, 2.48, 7.347], [5.128, 10.182, 6.377], [2.615, 8.752, 11.821], [9.66, 3.18, 13.044], [8.855, 8.923, 11.865], [7.939, 7.799, 12.598], [6.66, 4.857, 10.323], [5.233, 8.097, 12.21], [1.563, 6.249, 14.081], [2.575, 4.139, 10.434], [1.486, 5.694, 12.555], [2.347, 10.496, 7.648], [2.542, 4.532, 17.519], [4.578, 6.407, 8.127], [9.25, 3.288, 10.298], [10.323, 3.396, 11.541], [6.516, 6.389, 10.801], [8.696, 1.748, 10.345], [7.896, 7.128, 8.295], [5.435, 1.147, 7.059], [3.135, 2.264, 6.551], [9.962, 4.317, 7.339], [8.336, 10.377, 12.278], [4.354, 2.448, 8.954], [2.32, 7.533, 8.037], [6.473, 6.124, 6.369], [8.878, 5.3, 6.616], [1.109, 0.936, 5.532], [4.173, 8.493, 9.753], [0.96, 6.769, 8.513], [9.624, 3.639, 8.786], [4.681, 8.892, 7.262], [5.628, 5.337, 7.52], [1.824, 1.892, 9.433], [3.78, 10.468, 5.453], [10.459, 8.802, 12.077], [9.22, 4.607, 13.71], [1.077, 10.018, 10.02], [5.752, 6.347, 22.819], [7.007, 2.845, 24.4], [8.514, 4.786, 19.334], [6.167, 2.87, 20.728], [8.475, 6.349, 23.006], [5.752, 2.846, 22.818], [5.715, 1.096, 24.775], [3.396, 8.215, 19.229], [5.713, 8.102, 24.775], [2.285, 9.943, 19.289], [7.084, 4.734, 20.887], [7.664, 2.89, 19.343], [0.46, 4.598, 24.767], [9.591, 8.098, 23.293], [9.394, 8.139, 17.304], [9.865, 8.104, 21.174], [9.897, 6.385, 19.213], [3.364, 1.138, 19.554], [8.62, 1.005, 19.404], [7.009, 9.844, 24.4], [7.439, 9.799, 19.063], [3.227, 2.848, 23.014], [5.755, 9.843, 22.817], [9.589, 4.598, 23.292], [0.461, 1.097, 24.768], [2.292, 2.787, 19.332], [8.477, 9.847, 23.006], [4.604, 4.601, 21.183], [9.951, 9.835, 19.279], [4.339, 8.1, 23.305], [0.084, 2.29, 14.031], [8.156, 8.096, 24.823], [2.901, 4.598, 24.827], [7.154, 1.032, 20.911], [5.713, 4.6, 24.775], [1.864, 7.832, 20.474], [8.154, 4.598, 24.819], [1.752, 9.846, 24.4], [9.831, 4.511, 21.066], [0.459, 8.097, 24.768], [7.162, 8.094, 20.932], [4.83, 9.828, 18.892], [5.938, 6.412, 20.637], [1.889, 1.097, 21.065], [0.798, 2.811, 20.722], [0.503, 6.342, 22.811], [7.335, 6.447, 19.043], [1.753, 6.345, 24.399], [7.008, 6.348, 24.4], [4.599, 8.202, 21.046], [4.643, 1.003, 21.13], [4.821, 2.878, 19.238], [9.59, 1.098, 23.294], [3.224, 9.85, 23.014], [2.9, 1.098, 24.83], [3.225, 6.349, 23.013], [0.5, 2.846, 22.812], [8.156, 1.096, 24.822], [4.341, 1.098, 23.306], [9.874, 1.134, 21.143], [8.644, 8.14, 19.444], [0.802, 9.851, 20.698], [6.062, 9.826, 20.664], [4.341, 4.6, 23.303], [4.395, 9.411, 15.798], [3.522, 4.435, 19.471], [4.364, 6.331, 19.198], [0.502, 9.843, 22.812], [8.473, 2.847, 23.006], [1.754, 2.847, 24.399], [2.899, 8.098, 24.828], [0.588, 6.314, 20.772], [6.314, 1.326, 11.352], [10.223, 2.556, 19.043], [8.885, 9.296, 14.896], [7.943, 6.664, 15.504], [2.638, 7.958, 17.357], [4.274, 3.87, 15.829], [1.887, 4.798, 20.629], [3.595, 1.15, 17.427], [4.928, 10.614, 17.051], [1.493, 1.061, 14.295], [8.761, 1.34, 17.329], [2.898, 2.09, 14.761], [10.734, 7.023, 14.68], [9.311, 7.837, 15.601], [5.988, 1.246, 16.087], [2.772, 8.634, 15.713], [6.967, 3.812, 15.357], [7.66, 5.156, 14.471], [1.658, 4.833, 14.947], [1.106, 2.488, 16.48], [9.833, 2.706, 17.259], [2.77, 7.23, 14.453], [1.566, 9.976, 15.277], [5.542, 2.717, 15.162], [2.446, 3.633, 16.022], [9.05, 4.307, 17.389]]}, "run_times": ["melt and quench of 2 cells with the learned potential PET-MAD, 64 runs (170 atoms): 2,052 to 5,872 s each on 4 vCPUs (AMD EPYC, Intel Xeon).", "r²SCAN relaxation, 127 runs (170 atoms): 117 to 719 s each on 16 vCPUs (AMD EPYC, Intel Xeon).", "HSE06 single point, 4 runs (170 atoms): 478 to 1,026 s each on 16 vCPUs (AMD EPYC, Intel Xeon)."]}